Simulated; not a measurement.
{"formula": "BaGdB12", "space_group": "P4/mmm", "property": "orbital make-up of the electronic states", "method": {"name": "r²SCAN, with Löwdin's projections of the states", "program": "our DFT code", "known_error": "In our tests on 61 crystals, our DFT code and VASP agreed within 0.05 eV on a centre and 1 point on a share nine times in ten, but another choice of orbitals often changes a share by 10 to 60% of itself, and typically moves a centre by 0.1 eV, or by 0.3 for an early metal's d and 0.7 for a metal's p."}, "notes": ["Our DFT code projects the states on free atoms' orbitals, made orthogonal by Löwdin's method, and our own script averages over energy, so counts and shares are approximate.", "A shell's centre is the mean energy of the middle 80% of its filled states, over all its element's atoms, and its marks are the means around their 10% and 90% points. Its count includes its share of the bonds, so a formally empty shell has one too.", "r²SCAN puts Gd's filled 4f states about 3 eV too high, and its empty ones too low.", "Energies are from the Fermi level, and states are counted down to −12 eV, or −17 for Ba 5p, Gd 5d and B 2p. A shell may have gaps between its marks, so its centre is a mean and needn't be a level. Weight in a distant band can pull a mark far out, and the centre too.", "Densities of states are of both spins, and are converged to about 5%, except beside narrow peaks and in dips. Those at the Fermi level are averaged over about 0.1 eV, so beside a steep edge they take in its tail.", "The rest of the states lies in shells that aren't named, such as most elements' outer s, or in no orbital, as between the atoms. Most metals' empty p shells aren't projected on, so their neighbours' counts and shares take in part of that weight.", "The empty d shell of Ba is projected on for the shares, and not for the counts.", "The d shells of Ba and Gd are wide enough to take in part of the neighbours' states, so their weight in the filled states and at the Fermi level can be too high.", "These states are calculated without spin–orbit coupling, which would split Ba 5p and Gd 4f.", "The remaining notes are on the crystal's structure and ground state.", "r²SCAN can choose the wrong magnetic order in a metal."], "values": {"filled_shells": {"Ba 5p": {"electrons_per_atom": 5.9, "centre_eV": -13.06, "lower_mark_eV": -13.7, "upper_mark_eV": -8.7}, "Gd 5d": {"electrons_per_atom": 1.6, "centre_eV": -4.47, "lower_mark_eV": -10.0, "upper_mark_eV": -0.5}, "Gd 4f": {"electrons_per_atom": 7.1, "centre_eV": -6.38, "lower_mark_eV": -6.5, "upper_mark_eV": -6.2}, "B 2p": {"electrons_per_atom": 2.5, "centre_eV": -5.42, "lower_mark_eV": -12.0, "upper_mark_eV": -2.4}}, "states_at_the_fermi_level_per_eV_per_atom": 0.085, "mean_states_per_eV_per_atom_in_ranges_from_the_fermi_level": {"−1.5 to 0 eV": 0.06, "−0.3 to 0 eV": 0.08, "0 to 0.3 eV": 0.091, "0 to 1.5 eV": 0.41}, "shares_at_the_fermi_level_percent": {"B 2p": 42, "Gd 5d": 30, "Gd 4f": 15, "Ba 5d": 10, "the rest": 3}, "states_at_the_fermi_level_per_eV_per_atom_of_its_element": {"Ba 5d": 0.11, "Gd 5d": 0.35, "Gd 4f": 0.18, "B 2p": 0.042}}, "structure": {"cell": {"a": 4.176, "c": 8.364}, "sites": [["Ba", "1a", 0, 0, 0], ["Gd", "1b", 0, 0, 0.5], ["B", "2h", 0.5, 0.5, 0.1045], ["B", "2h", 0.5, 0.5, 0.4021], ["B", "8t", 0.2016, 0.5, 0.2559]], "relaxed_in": "r²SCAN", "starting_structure": "a calculated one, made by putting other elements into a structure from the Materials Project or the Crystallography Open Database and relaxing it with the learned potential PET-OMat"}, "ground_state": {"method": "r²SCAN", "program": "our DFT code", "energy_above_hull_meV_per_atom": 0, "magnetic_order": "antiferromagnetic"}, "notes_on_the_results": {"notes": ["Within 1.5 eV of the Fermi level the density of states, per eV and atom and averaged over about 0.1 eV, is highest (1.75) at +0.70 eV. It stays above half of that from +0.58 to +0.83 eV. Within 1.5 eV of the Fermi level it is lowest (0.036) at −1.00 eV."]}, "run_times": {"this_property": ["Our DFT code, r²SCAN single point with density of states, 2 runs (28 atoms, 225 k-points, 1,296-point k-mesh for the density of states, spin-polarised): 81 to 83 s each on 16 vCPUs (Intel Xeon).", "Of these, the runs added for the analysis of the shells (methods run: r²SCAN) used 22 vCPU-minutes.", "Of these, the runs added for the analysis of the Fermi level (methods run: r²SCAN) used 22 vCPU-minutes.", "A calculation may also rest on runs that weren't added for it."]}}